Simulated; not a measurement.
{"formula": "Sr2Nb2O7", "space_group": "Cmc2_1", "property": "dielectric response", "method": {"name": "r²SCAN perturbation theory, at 0 K", "program": "dft", "known_error": "In our tests against measurements, in r²SCAN, electronic permittivities under 5, in transition metals' compounds, were typically 10% off (4 crystals), and static ones over 40 were from 6 to 130% too high, the largest worst (8, mostly measured at room temperature)."}, "notes": ["The indices and the reflectance, at normal incidence, hold well below the gap and above the vibrations, and the polarisability is by Clausius and Mossotti's relation. A single permittivity is a mean over directions, and the single index and the reflectance follow from the mean electronic permittivity. The principal indices are listed lowest first, and the birefringence is their spread.", "Tensors have x along a and y in the plane of a and b, and a Born tensor is that of the atom at its site's listed position, with a row for each direction of the field. An element's sites are numbered in the structure's order.", "The listed frequencies are harmonic, at Γ and transverse, with each degenerate set given once. Stability away from Γ wasn't calculated.", "The static permittivity is for a cell that keeps its shape, so it leaves out any part from a piezoelectric strain.", "The remaining notes are on the crystal's structure and ground state.", "In a wide-gap oxide of Ti, V, Nb, Ta, Mo or W, the gap in r²SCAN is typically 0 to 15% below the measured edge of absorption, by our tests."], "values": {"static_permittivity": 48.9, "electronic_permittivity": 4.36, "ionic_permittivity": 44.6, "refractive_index": 2.09, "principal_refractive_indices": [2.021, 2.09, 2.15], "birefringence": 0.129, "reflectance_below_the_gap": 0.124, "electronic_polarisability_Å3_per_formula_unit": 19.3, "static_permittivity_tensor": [[78.7, 0, 0], [0, 32.7, 0], [0, 0, 35.3]], "electronic_permittivity_tensor": [[4.62, 0, 0], [0, 4.08, 0], [0, 0, 4.37]], "born_charges_e": [{"site": "Sr1", "mean": 2.44, "tensor": [[2.56, 0, 0], [0, 2.15, -0.05], [0, -0.33, 2.61]]}, {"site": "Sr2", "mean": 2.76, "tensor": [[2.58, 0, 0], [0, 2.89, 0.3], [0, -0.02, 2.81]]}, {"site": "Nb1", "mean": 6.56, "tensor": [[7.53, 0, 0], [0, 6.19, -0.09], [0, -0.68, 5.97]]}, {"site": "Nb2", "mean": 6.77, "tensor": [[7.62, 0, 0], [0, 5.54, -0.67], [0, 0.01, 7.15]]}, {"site": "O1", "mean": -2.95, "tensor": [[-5.87, 0, 0], [0, -1.3, -0.05], [0, 0.05, -1.68]]}, {"site": "O2", "mean": -2.9, "tensor": [[-5.82, 0, 0], [0, -1.58, 0.02], [0, -0.06, -1.32]]}, {"site": "O3", "mean": -2.49, "tensor": [[-1.83, 0, 0], [0, -3.0, 0.93], [0, 1.08, -2.64]]}, {"site": "O4", "mean": -2.21, "tensor": [[-1.51, 0, 0], [0, -2.17, -1.03], [0, -1.09, -2.95]]}, {"site": "O5", "mean": -2.37, "tensor": [[-1.37, 0, 0], [0, -2.71, -1.5], [0, -1.74, -3.02]]}, {"site": "O6", "mean": -2.92, "tensor": [[-1.91, 0, 0], [0, -3.15, 1.67], [0, 1.63, -3.69]]}, {"site": "O7", "mean": -2.68, "tensor": [[-1.98, 0, 0], [0, -2.86, 1.4], [0, 1.56, -3.22]]}], "infrared_active_frequencies_cm-1": [49, 56, 66, 81, 84, 95, 101, 106, 129, 130, 136, 138, 149, 157, 166, 168, 170, 186, 191, 230, 239, 244, 247, 276, 289, 293, 293, 304, 318, 328, 334, 362, 368, 368, 376, 396, 414, 427, 446, 463, 503, 549, 555, 583, 611, 673, 677, 713, 801, 844, 856, 859], "permittivity_that_each_adds": [4.31, 2.55, 3.11, 1.27, 0.63, 0.98, 7.51, 1.4, 1.62, 0.11, 0.0, 1.13, 0.0, 0.0, 0.63, 12.6, 0.44, 0.08, 0.0, 0.28, 0.0, 0.0, 0.12, 0.39, 0.0, 0.7, 0.81, 0.27, 0.0, 0.01, 0.4, 0.82, 0.01, 0.13, 0.02, 0.05, 0.03, 0.08, 0.07, 0.01, 0.18, 0.38, 0.48, 0.58, 0.13, 0.04, 0.15, 0.0, 0.05, 0.02, 0.0, 0.0], "other_optical_frequencies_cm-1": [56, 91, 115, 132, 215, 259, 308, 318, 363, 499, 529], "highest_polar_longitudinal_frequency_cm-1": 867}, "measured": ["The measured static permittivity is 75, along a, at room temperature (quoted by Kuntscher et al., arXiv:cond-mat/0405588, 2004). In this crystal's measurements the axes have been renamed where needed, so that a, b and c should be those of about 3.93, 26.73 and 5.68 Å. The papers and the calculated cell may name them otherwise.", "The measured static permittivity is 46, along b, at room temperature (quoted by Kuntscher et al., arXiv:cond-mat/0405588, 2004). In this crystal's measurements the axes have been renamed where needed, so that a, b and c should be those of about 3.93, 26.73 and 5.68 Å. The papers and the calculated cell may name them otherwise.", "The measured static permittivity is 43, along c, at room temperature (quoted by Kuntscher et al., arXiv:cond-mat/0405588, 2004). In this crystal's measurements the axes have been renamed where needed, so that a, b and c should be those of about 3.93, 26.73 and 5.68 Å. The papers and the calculated cell may name them otherwise.", "A static permittivity can change greatly with temperature where a phonon is soft.", "Measured: highest zone-centre phonon 864.9 cm⁻¹ (300 K, Raman scattering).", "Measured: refractive index 2.06 (at 589 nm, least principal value).", "Measured: static permittivity 42 (at 100 kHz).", "Measured: static permittivity 48 (at 10 kHz)."], "structure": {"cell": {"a": 3.961, "b": 26.88, "c": 5.736}, "sites": [["Sr", "4a", 0, 0.0515, 0], ["Sr", "4a", 0, 0.2078, 0.4339], ["Nb", "4a", 0, 0.3383, 0.4677], ["Nb", "4a", 0, 0.4419, 0.9989], ["O", "4a", 0, 0.0486, 0.5265], ["O", "4a", 0, 0.1508, 0.0029], ["O", "4a", 0, 0.2855, 0.6798], ["O", "4a", 0, 0.3001, 0.2056], ["O", "4a", 0, 0.3895, 0.7947], ["O", "4a", 0, 0.4073, 0.3027], ["O", "4a", 0, 0.4924, 0.752]], "relaxed_in": "r²SCAN", "starting_structure": "a measured one from the Crystallography Open Database"}, "ground_state": {"method": "r²SCAN", "program": "dft", "energy_above_hull_meV_per_atom": 0, "magnetic_order": "none"}, "notes_on_the_results": {"notes": ["Of the 44.6 that the ions add to the mean permittivity, 12.6 comes from the vibration at 168 cm⁻¹ (kinetic energy 72% O and 20% Nb), 7.51 from that at 101 cm⁻¹ (53% Sr and 38% Nb) and 4.31 from that at 49 cm⁻¹ (41% Sr, 36% Nb and 23% O). The polar vibrations' mean frequency, weighted by what each adds and taken over inverse squares, is 92 cm⁻¹.", "The lowest optical vibration's kinetic energy is 41% Sr, 36% Nb and 23% O, and the highest one's 93% O."]}, "run_times": {"this_property": ["r²SCAN DFPT Γ-point phonons, permittivity and Born charges with their ground state (22 atoms, 40 k-points, 120-point k-mesh for the field's response in a reduced basis): 9.2 min on 16 vCPUs (AMD EPYC)."]}}